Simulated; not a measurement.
{"formula": "TaMoGaC", "space_group": "P-6m2", "property": "orbital make-up of the electronic states", "method": {"name": "r²SCAN, with Löwdin's projections of the states", "program": "our DFT code", "known_error": "In our tests on 61 crystals, our DFT code and VASP agreed within 0.05 eV on a centre and 1 point on a share nine times in ten, but another choice of orbitals often changes a share by 10 to 60% of itself, and typically moves a centre by 0.1 eV, or by 0.3 for an early metal's d and 0.7 for a metal's p."}, "notes": ["Our DFT code projects the states on free atoms' orbitals, made orthogonal by Löwdin's method, and our own script averages over energy, so counts and shares are approximate.", "A shell's centre is the mean energy of the middle 80% of its filled states, over all its element's atoms, and its marks are the means around their 10% and 90% points. Its count includes its share of the bonds, so a formally empty shell has one too.", "Energies are from the Fermi level, and states are counted down to −17 eV. A shell may have gaps between its marks, so its centre is a mean and needn't be a level. Weight in a distant band can pull a mark far out, and the centre too.", "Densities of states are of both spins, and are converged to about 5%, except beside narrow peaks and in dips. Those at the Fermi level are averaged over about 0.1 eV, so beside a steep edge they take in its tail.", "The rest of the states lies in shells that aren't named, such as most elements' outer s, or in no orbital, as between the atoms. Most metals' empty p shells aren't projected on, so their neighbours' counts and shares take in part of that weight.", "These states are calculated without spin–orbit coupling, which would split Ta 5d."], "values": {"filled_shells": {"Ta 5d": {"electrons_per_atom": 3.9, "centre_eV": -3.83, "lower_mark_eV": null, "upper_mark_eV": -0.9}, "Mo 4d": {"electrons_per_atom": 5.1, "centre_eV": -3.56, "lower_mark_eV": -8.0, "upper_mark_eV": -0.7}, "Ga 4s": {"electrons_per_atom": 1.1, "centre_eV": -6.91, "lower_mark_eV": -9.4, "upper_mark_eV": -3.8}, "Ga 4p": {"electrons_per_atom": 2.2, "centre_eV": -3.57, "lower_mark_eV": -8.0, "upper_mark_eV": -1.4}, "C 2p": {"electrons_per_atom": 3.2, "centre_eV": -5.65, "lower_mark_eV": -7.2, "upper_mark_eV": -3.8}}, "states_at_the_fermi_level_per_eV_per_atom": 0.38, "mean_states_per_eV_per_atom_in_ranges_from_the_fermi_level": {"−1.5 to 0 eV": 0.37, "−0.3 to 0 eV": 0.38, "0 to 0.3 eV": 0.55, "0 to 1.5 eV": 0.56}, "shares_at_the_fermi_level_percent": {"Mo 4d": 52, "Ta 5d": 24, "Ga 4p": 10, "C 2p": 7, "Ga 4s": 4, "the rest": 3}, "states_at_the_fermi_level_per_eV_per_atom_of_its_element": {"Ta 5d": 0.36, "Mo 4d": 0.78, "Ga 4s": 0.062, "Ga 4p": 0.15, "C 2p": 0.11}}, "structure": {"cell": {"a": 3.111, "c": 13.142}, "sites": [["Ta", "2g", 0, 0, 0.3367], ["Mo", "2h", "1/3", "2/3", 0.1593], ["Ga", "1a", 0, 0, 0], ["Ga", "1d", "1/3", "2/3", 0.5], ["C", "2i", "2/3", "1/3", 0.244]], "relaxed_in": "r²SCAN", "starting_structure": "a calculated one from the Open Quantum Materials Database"}, "ground_state": {"method": "r²SCAN", "program": "our DFT code", "energy_above_hull_meV_per_atom": 89, "magnetic_order": "none"}, "notes_on_the_results": {"notes": ["Part of Ta 5d lies far down, among the s bands, which pull its lower mark down to −8.9 eV, so that isn't given as a value.", "Within 1.5 eV of the Fermi level the density of states, per eV and atom and averaged over about 0.1 eV, is highest (0.75) at the upper end of that range. Within 1.5 eV of the Fermi level it is lowest (0.25) at −1.45 eV."]}, "run_times": {"this_property": ["Our DFT code, r²SCAN single point with density of states (8 atoms, 507 k-points, 2,880-point k-mesh for the density of states): 86 s on 4 vCPUs (Intel Xeon)."]}}